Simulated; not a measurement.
{"material": "amorphous B₁O₀.₃₃N₀.₇₈ on 4H-SiC", "family": "amorphous insulators on GaN and silicon carbide", "design": {"channel": "4H-SiC", "host": "B", "guest": null, "share": 0.4, "nitrogen": 0.7}, "what": "one periodic stack of amorphous B₁O₀.₃₃N₀.₇₈ and 4H-SiC(0001), with two interfaces", "formula": "B68C120H24N60O24Si120", "method": "Quenched from the melt with the learned potential PET-MAD, and partly relaxed in r²SCAN with the channel's inner planes held. The barriers use this stack's line-up, HSE06 edges for the channel, and dielectric-dependent PBE0 edges for the vibrating glass. The channel is two mirrored halves, whose backs are capped with hydrogen and face each other across a gap.", "check_against_measurements": {"summary": "Barriers for holes were compared with 18 photoemission values from three groups, mostly of simple oxides on GaN. A change of insulator within one group's values was 0.63 eV off, against 1.03 eV for predicting no change, but among the metal oxides alone it was hardly better than predicting no change. Barriers for electrons failed the same check (1.6 eV off, no better than no change), and oxynitrides, the interface's own dipole and the other properties are unchecked.", "properties": {"barrier for holes": {"bar": "missed, with an error in a change of 0.63 eV, where 0.5 was allowed and predicting no change gives 1.03", "least_change_taken_as_resolved": "0.65 eV"}}, "failed": {"barrier for electrons": "an error in a change of 1.63 eV, against a bar of 0.50 and 1.60 for predicting no change"}}, "known_limit": "Against 12 measured cases on GaN and SiC, ten of this method's conduction edges were within about 0.8 eV, as often high as low. MgO's was about 3 eV too low, and that of an oxide of Al and Ti 1.5 eV too high. So a change in the barrier for electrons between insulators was no better than predicting none.", "caveats": ["By our own rule, a cell is partly crystallised if its cations' strongest Bragg peak is over half a perfect crystal's. Glassy ones have 0.15 to 0.4 of it, and some lie between.", "The hybrid's gaps of these glasses can miss those of real films by about 2 eV either way. Silica's is 9.9 eV against a measured 8.9 (Afanas'ev and Stesmans, 2000), and MgO's barriers on GaN are 2.3 eV for holes and 0.1 for electrons, against a measured 1.2 and 2.8 (Supardan and colleagues, 2019)."], "quench_ps": 13.8, "partly_crystallised": false, "strongest_bragg_peak_of_the_cations": 0.165, "barriers_ev": {"electrons": 2.115, "holes": 0.921}, "r2scan_gap_at_one_k_point_ev": 2.242, "largest_force_left_ev_angstrom": 0.058, "structure_from_learned_potential": {"lattice_angstrom": [[9.228, 5.328, 0.0], [-9.228, 5.328, 0.0], [0.0, 0.0, 46.485]], "sites_fractional": [["Si", 0.9976, 0.5132, 0.5876], ["Si", 0.1731, 0.8458, 0.5918], ["Si", 0.0096, 0.0104, 0.5922], ["Si", 0.1566, 0.3324, 0.5889], ["Si", 0.3281, 0.6726, 0.5885], ["Si", 0.3391, 0.1763, 0.588], ["Si", 0.4906, 0.5095, 0.5898], ["Si", 0.6648, 0.8353, 0.5888], ["Si", 0.5145, 0.0054, 0.5912], ["Si", 0.6555, 0.3383, 0.5888], ["Si", 0.8233, 0.6617, 0.5903], ["Si", 0.8337, 0.1801, 0.589], ["C", 0.1661, 0.6778, 0.5761], ["C", 0.3411, 0.0062, 0.577], ["C", 0.1683, 0.1719, 0.5754], ["C", 0.3243, 0.5025, 0.5761], ["C", 0.4993, 0.8362, 0.5757], ["C", 0.4964, 0.3447, 0.5751], ["C", 0.6637, 0.6697, 0.5759], ["C", 0.8366, 0.0081, 0.5787], ["C", 0.6657, 0.1749, 0.576], ["C", 0.8266, 0.5011, 0.5755], ["C", 0.9977, 0.8354, 0.5794], ["C", 0.9984, 0.3438, 0.5752], ["Si", 0.167, 0.6695, 0.5353], ["Si", 0.3351, 0.0005, 0.536], ["Si", 0.1669, 0.1674, 0.5352], ["Si", 0.3318, 0.4998, 0.5354], ["Si", 0.4996, 0.834, 0.5353], ["Si", 0.4991, 0.3355, 0.5349], ["Si", 0.6661, 0.6667, 0.5353], ["Si", 0.8347, 0.0016, 0.5363], ["Si", 0.6658, 0.1678, 0.5354], ["Si", 0.8317, 0.4997, 0.535], ["Si", 0.9996, 0.8339, 0.5366], ["Si", 0.9998, 0.3352, 0.5349], ["C", 0.1667, 0.5, 0.5219], ["C", 0.3333, 0.8333, 0.5219], ["C", 0.1667, 1.0, 0.5219], ["C", 0.3333, 0.3333, 0.5219], ["C", 0.5, 0.6667, 0.5219], ["C", 0.5, 0.1667, 0.5219], ["C", 0.6667, 0.5, 0.5219], ["C", 0.8333, 0.8333, 0.5219], ["C", 0.6667, 1.0, 0.5219], ["C", 0.8333, 0.3333, 0.5219], ["C", 0.0, 0.6667, 0.5219], ["C", 0.0, 0.1667, 0.5219], ["Si", 0.1667, 0.5, 0.4812], ["Si", 0.3333, 0.8333, 0.4812], ["Si", 0.1667, 1.0, 0.4812], ["Si", 0.3333, 0.3333, 0.4812], ["Si", 0.5, 0.6667, 0.4812], ["Si", 0.5, 0.1667, 0.4812], ["Si", 0.6667, 0.5, 0.4812], ["Si", 0.8333, 0.8333, 0.4812], ["Si", 0.6667, 1.0, 0.4812], ["Si", 0.8333, 0.3333, 0.4812], ["Si", 0.0, 0.6667, 0.4812], ["Si", 0.0, 0.1667, 0.4812], ["C", 0.1667, 0.6667, 0.4676], ["C", 0.3333, 0.0, 0.4676], ["C", 0.1667, 0.1667, 0.4676], ["C", 0.3333, 0.5, 0.4676], ["C", 0.5, 0.8333, 0.4676], ["C", 0.5, 0.3333, 0.4676], ["C", 0.6667, 0.6667, 0.4676], ["C", 0.8333, 0.0, 0.4676], ["C", 0.6667, 0.1667, 0.4676], ["C", 0.8333, 0.5, 0.4676], ["C", 0.0, 0.8333, 0.4676], ["C", 0.0, 0.3333, 0.4676], ["Si", 0.1667, 0.6667, 0.427], ["Si", 0.3333, 0.0, 0.427], ["Si", 0.1667, 0.1667, 0.427], ["Si", 0.3333, 0.5, 0.427], ["Si", 0.5, 0.8333, 0.427], ["Si", 0.5, 0.3333, 0.427], ["Si", 0.6667, 0.6667, 0.427], ["Si", 0.8333, 0.0, 0.427], ["Si", 0.6667, 0.1667, 0.427], ["Si", 0.8333, 0.5, 0.427], ["Si", 0.0, 0.8333, 0.427], ["Si", 0.0, 0.3333, 0.427], ["C", 1.0, 0.5, 0.4136], ["C", 0.1667, 0.8333, 0.4136], ["C", 0.0, 0.0, 0.4136], ["C", 0.1667, 0.3333, 0.4136], ["C", 0.3333, 0.6667, 0.4136], ["C", 0.3333, 0.1667, 0.4136], ["C", 0.5, 0.5, 0.4136], ["C", 0.6667, 0.8333, 0.4136], ["C", 0.5, 1.0, 0.4136], ["C", 0.6667, 0.3333, 0.4136], ["C", 0.8333, 0.6667, 0.4136], ["C", 0.8333, 0.1667, 0.4136], ["Si", 1.0, 0.5, 0.3729], ["Si", 0.1667, 0.8333, 0.3729], ["Si", 0.0, 0.0, 0.3729], ["Si", 0.1667, 0.3333, 0.3729], ["Si", 0.3333, 0.6667, 0.3729], ["Si", 0.3333, 0.1667, 0.3729], ["Si", 0.5, 0.5, 0.3729], ["Si", 0.6667, 0.8333, 0.3729], ["Si", 0.5, 1.0, 0.3729], ["Si", 0.6667, 0.3333, 0.3729], ["Si", 0.8333, 0.6667, 0.3729], ["Si", 0.8333, 0.1667, 0.3729], ["C", 0.1667, 0.6667, 0.3593], ["C", 0.3333, 0.0, 0.3593], ["C", 0.1667, 0.1667, 0.3593], ["C", 0.3333, 0.5, 0.3593], ["C", 0.5, 0.8333, 0.3593], ["C", 0.5, 0.3333, 0.3593], ["C", 0.6667, 0.6667, 0.3593], ["C", 0.8333, 0.0, 0.3593], ["C", 0.6667, 0.1667, 0.3593], ["C", 0.8333, 0.5, 0.3593], ["C", 0.0, 0.8333, 0.3593], ["C", 0.0, 0.3333, 0.3593], ["H", 0.1667, 0.6667, 0.3363], ["H", 0.3333, 0.0, 0.3363], ["H", 0.1667, 0.1667, 0.3363], ["H", 0.3333, 0.5, 0.3363], ["H", 0.5, 0.8333, 0.3363], ["H", 0.5, 0.3333, 0.3363], ["H", 0.6667, 0.6667, 0.3363], ["H", 0.8333, 0.0, 0.3363], ["H", 0.6667, 0.1667, 0.3363], ["H", 0.8333, 0.5, 0.3363], ["H", 0.0, 0.8333, 0.3363], ["H", 0.0, 0.3333, 0.3363], ["Si", 0.0043, 0.4974, 0.0002], ["Si", 0.1618, 0.8305, 0.001], ["Si", 0.9953, 0.9857, 0.0011], ["Si", 0.1616, 0.3197, 0.002], ["Si", 0.3338, 0.6662, 0.9999], ["Si", 0.3372, 0.1685, 0.0016], ["Si", 0.499, 0.5006, 0.9994], ["Si", 0.6728, 0.8339, 0.0003], ["Si", 0.4981, 0.9973, 0.0], ["Si", 0.6684, 0.3375, 0.0002], ["Si", 0.8323, 0.657, 0.0009], ["Si", 0.8394, 0.1679, 0.9963], ["C", 0.1694, 0.6671, 0.0138], ["C", 0.3329, 0.9979, 0.013], ["C", 0.1652, 0.1555, 0.0147], ["C", 0.3307, 0.4962, 0.0124], ["C", 0.5028, 0.8311, 0.0123], ["C", 0.502, 0.3355, 0.0149], ["C", 0.6669, 0.6643, 0.0127], ["C", 0.8359, 0.0021, 0.0128], ["C", 0.6695, 0.1662, 0.0104], ["C", 0.8366, 0.4949, 0.0141], ["C", 0.9962, 0.8243, 0.0158], ["C", 0.9991, 0.3285, 0.0134], ["Si", 0.167, 0.6668, 0.0543], ["Si", 0.3329, 0.9996, 0.0542], ["Si", 0.1662, 0.1642, 0.0547], ["Si", 0.333, 0.4994, 0.0539], ["Si", 0.5002, 0.8327, 0.054], ["Si", 0.5006, 0.3343, 0.0547], ["Si", 0.6667, 0.6661, 0.054], ["Si", 0.8342, 0.0014, 0.0539], ["Si", 0.668, 0.167, 0.0532], ["Si", 0.8341, 0.4993, 0.0544], ["Si", 0.9993, 0.8318, 0.0552], ["Si", 0.999, 0.3319, 0.0541], ["C", 0.1667, 0.5, 0.0676], ["C", 0.3333, 0.8333, 0.0676], ["C", 0.1667, 1.0, 0.0676], ["C", 0.3333, 0.3333, 0.0676], ["C", 0.5, 0.6667, 0.0676], ["C", 0.5, 0.1667, 0.0676], ["C", 0.6667, 0.5, 0.0676], ["C", 0.8333, 0.8333, 0.0676], ["C", 0.6667, 1.0, 0.0676], ["C", 0.8333, 0.3333, 0.0676], ["C", 0.0, 0.6667, 0.0676], ["C", 0.0, 0.1667, 0.0676], ["Si", 0.1667, 0.5, 0.1083], ["Si", 0.3333, 0.8333, 0.1083], ["Si", 0.1667, 1.0, 0.1083], ["Si", 0.3333, 0.3333, 0.1083], ["Si", 0.5, 0.6667, 0.1083], ["Si", 0.5, 0.1667, 0.1083], ["Si", 0.6667, 0.5, 0.1083], ["Si", 0.8333, 0.8333, 0.1083], ["Si", 0.6667, 1.0, 0.1083], ["Si", 0.8333, 0.3333, 0.1083], ["Si", 0.0, 0.6667, 0.1083], ["Si", 0.0, 0.1667, 0.1083], ["C", 0.1667, 0.6667, 0.1219], ["C", 0.3333, 0.0, 0.1219], ["C", 0.1667, 0.1667, 0.1219], ["C", 0.3333, 0.5, 0.1219], ["C", 0.5, 0.8333, 0.1219], ["C", 0.5, 0.3333, 0.1219], ["C", 0.6667, 0.6667, 0.1219], ["C", 0.8333, 0.0, 0.1219], ["C", 0.6667, 0.1667, 0.1219], ["C", 0.8333, 0.5, 0.1219], ["C", 0.0, 0.8333, 0.1219], ["C", 0.0, 0.3333, 0.1219], ["Si", 0.1667, 0.6667, 0.1625], ["Si", 0.3333, 0.0, 0.1625], ["Si", 0.1667, 0.1667, 0.1625], ["Si", 0.3333, 0.5, 0.1625], ["Si", 0.5, 0.8333, 0.1625], ["Si", 0.5, 0.3333, 0.1625], ["Si", 0.6667, 0.6667, 0.1625], ["Si", 0.8333, 0.0, 0.1625], ["Si", 0.6667, 0.1667, 0.1625], ["Si", 0.8333, 0.5, 0.1625], ["Si", 0.0, 0.8333, 0.1625], ["Si", 0.0, 0.3333, 0.1625], ["C", 1.0, 0.5, 0.1759], ["C", 0.1667, 0.8333, 0.1759], ["C", 0.0, 0.0, 0.1759], ["C", 0.1667, 0.3333, 0.1759], ["C", 0.3333, 0.6667, 0.1759], ["C", 0.3333, 0.1667, 0.1759], ["C", 0.5, 0.5, 0.1759], ["C", 0.6667, 0.8333, 0.1759], ["C", 0.5, 1.0, 0.1759], ["C", 0.6667, 0.3333, 0.1759], ["C", 0.8333, 0.6667, 0.1759], ["C", 0.8333, 0.1667, 0.1759], ["Si", 1.0, 0.5, 0.2167], ["Si", 0.1667, 0.8333, 0.2167], ["Si", 0.0, 0.0, 0.2167], ["Si", 0.1667, 0.3333, 0.2167], ["Si", 0.3333, 0.6667, 0.2167], ["Si", 0.3333, 0.1667, 0.2167], ["Si", 0.5, 0.5, 0.2167], ["Si", 0.6667, 0.8333, 0.2167], ["Si", 0.5, 1.0, 0.2167], ["Si", 0.6667, 0.3333, 0.2167], ["Si", 0.8333, 0.6667, 0.2167], ["Si", 0.8333, 0.1667, 0.2167], ["C", 0.1667, 0.6667, 0.2302], ["C", 0.3333, 0.0, 0.2302], ["C", 0.1667, 0.1667, 0.2302], ["C", 0.3333, 0.5, 0.2302], ["C", 0.5, 0.8333, 0.2302], ["C", 0.5, 0.3333, 0.2302], ["C", 0.6667, 0.6667, 0.2302], ["C", 0.8333, 0.0, 0.2302], ["C", 0.6667, 0.1667, 0.2302], ["C", 0.8333, 0.5, 0.2302], ["C", 0.0, 0.8333, 0.2302], ["C", 0.0, 0.3333, 0.2302], ["H", 0.1667, 0.6667, 0.2532], ["H", 0.3333, 0.0, 0.2532], ["H", 0.1667, 0.1667, 0.2532], ["H", 0.3333, 0.5, 0.2532], ["H", 0.5, 0.8333, 0.2532], ["H", 0.5, 0.3333, 0.2532], ["H", 0.6667, 0.6667, 0.2532], ["H", 0.8333, 0.0, 0.2532], ["H", 0.6667, 0.1667, 0.2532], ["H", 0.8333, 0.5, 0.2532], ["H", 0.0, 0.8333, 0.2532], ["H", 0.0, 0.3333, 0.2532], ["N", 0.465, 0.6139, 0.7492], ["N", 0.2168, 0.271, 0.8746], ["B", 0.823, 0.897, 0.951], ["N", 0.3468, 0.1739, 0.6254], ["B", 0.0831, 0.1761, 0.6423], ["B", 0.5123, 0.3513, 0.961], ["B", 0.8004, 0.6982, 0.7748], ["B", 0.6764, 0.4697, 0.7414], ["N", 0.7669, 0.3672, 0.8387], ["O", 0.1231, 0.8262, 0.9659], ["O", 0.306, 0.4501, 0.7109], ["B", 0.1807, 0.5837, 0.8528], ["N", 0.8609, 0.2663, 0.9032], ["N", 0.3699, 0.72, 0.7864], ["O", 0.6069, 0.0844, 0.8405], ["B", 0.9529, 0.1965, 0.8239], ["N", 0.5917, 0.8789, 0.6736], ["B", 0.8846, 0.7236, 0.8271], ["N", 0.6005, 0.8826, 0.7569], ["B", 0.274, 0.1996, 0.8598], ["B", 0.1849, 0.2601, 0.906], ["B", 0.6751, 0.2151, 0.8382], ["N", 0.6465, 0.813, 0.6258], ["O", 0.9765, 0.6196, 0.6703], ["B", 0.1651, 0.5781, 0.9587], ["N", 0.0489, 0.18, 0.6719], ["N", 0.933, 0.2742, 0.8488], ["N", 0.2106, 0.6205, 0.7133], ["B", 0.4484, 0.2627, 0.7382], ["O", 0.4765, 0.9836, 0.9654], ["N", 0.2391, 0.7174, 0.8354], ["O", 0.1137, 0.9898, 0.7408], ["N", 0.5727, 0.3971, 0.8157], ["N", 0.0454, 0.1661, 0.9195], ["B", 0.7657, 0.1838, 0.6988], ["N", 0.9154, 0.2709, 0.7074], ["B", 0.7847, 0.5103, 0.9483], ["B", 0.8514, 0.6085, 0.681], ["B", 0.5894, 0.3883, 0.7856], ["N", 0.6071, 0.3826, 0.7193], ["N", 0.4666, 0.9907, 0.7799], ["O", 0.2601, 0.0187, 0.6718], ["N", 0.8419, 0.7797, 0.802], ["B", 0.9268, 0.2787, 0.7389], ["B", 0.5794, 0.757, 0.7412], ["B", 0.4106, 0.7129, 0.936], ["B", 0.0879, 0.6846, 0.8391], ["N", 0.8409, 0.1468, 0.7548], ["B", 0.2301, 0.7622, 0.7017], ["B", 0.6028, 0.3755, 0.6876], ["N", 0.0119, 0.264, 0.7964], ["B", 0.4797, 0.2551, 0.641], ["B", 0.2809, 0.4089, 0.8575], ["B", 0.2677, 0.2613, 0.9533], ["N", 0.2683, 0.7899, 0.6713], ["B", 0.9152, 0.4048, 0.8471], ["N", 0.6581, 0.3771, 0.964], ["B", 0.988, 0.5297, 0.6503], ["N", 0.7031, 0.5277, 0.7687], ["N", 0.3065, 0.3374, 0.9252], ["N", 0.4412, 0.613, 0.9218], ["B", 0.3885, 0.4689, 0.7349], ["B", 0.9957, 0.2322, 0.6897], ["B", 0.7919, 0.1754, 0.9311], ["O", 0.1187, 0.5387, 0.7998], ["B", 0.2954, 0.6911, 0.6549], ["O", 0.6914, 0.846, 0.9646], ["N", 0.9577, 0.9236, 0.9648], ["N", 0.318, 0.6605, 0.6255], ["N", 0.6622, 0.0639, 0.7168], ["B", 0.9431, 0.1446, 0.7757], ["O", 0.8498, 0.8372, 0.8581], ["B", 0.7391, 0.6916, 0.8623], ["B", 0.4898, 0.1184, 0.7761], ["B", 0.2473, 0.6676, 0.8064], ["N", 0.876, 0.0618, 0.8787], ["N", 0.6211, 0.6521, 0.8799], ["O", 0.3773, 0.4288, 0.8362], ["N", 0.9588, 0.0163, 0.7759], ["N", 0.1117, 0.3062, 0.6257], ["B", 0.1173, 0.5249, 0.7328], ["B", 0.7058, 0.1393, 0.6414], ["O", 0.3875, 0.3505, 0.7444], ["O", 0.2554, 0.4563, 0.7765], ["O", 0.9928, 0.5558, 0.6219], ["N", 0.3201, 0.5829, 0.6685], ["B", 0.9858, 0.3135, 0.6373], ["B", 0.7038, 0.4599, 0.834], ["B", 0.537, 0.6453, 0.8994], ["B", 0.7079, 0.482, 0.6398], ["B", 0.6004, 0.8982, 0.6416], ["O", 0.4685, 0.8477, 0.9247], ["B", 0.3643, 0.5973, 0.772], ["N", 0.6897, 0.147, 0.6719], ["N", 0.5802, 0.0115, 0.6273], ["N", 0.8755, 0.1789, 0.9569], ["B", 0.8454, 0.3862, 0.9095], ["N", 0.6212, 0.3446, 0.6259], ["O", 0.6481, 0.09, 0.9282], ["B", 0.205, 0.0414, 0.6328], ["O", 0.0031, 0.4153, 0.6582], ["N", 0.8413, 0.2171, 0.626], ["B", 0.5312, 0.9742, 0.9399], ["N", 0.146, 0.2685, 0.9664], ["O", 0.0287, 0.7599, 0.828], ["B", 0.9817, 0.9314, 0.7542], ["N", 0.7176, 0.4856, 0.6709], ["N", 0.0282, 0.5456, 0.8549], ["B", 0.0218, 0.2087, 0.9484], ["O", 0.8632, 0.7093, 0.7003], ["O", 0.2421, 0.5091, 0.8639], ["B", 0.4793, 0.8673, 0.7761], ["N", 0.6744, 0.7712, 0.7158], ["N", 0.3131, 0.6609, 0.9614], ["N", 0.7756, 0.6048, 0.8448], ["B", 0.6197, 0.0085, 0.6878], ["B", 0.7011, 0.0272, 0.7437], ["B", 0.9832, 0.7999, 0.961], ["N", 0.854, 0.6527, 0.963], ["O", 0.2091, 0.8503, 0.7198], ["N", 0.4948, 0.4828, 0.9612], ["N", 0.8193, 0.4808, 0.9208], ["B", 0.2254, 0.9859, 0.727], ["N", 0.0282, 0.4988, 0.9638], ["B", 0.8668, 0.9748, 0.8545], ["N", 0.07, 0.0459, 0.6287], ["N", 0.3583, 0.1241, 0.7194], ["N", 0.511, 0.2531, 0.7684], ["B", 0.8886, 0.2034, 0.8764], ["B", 0.366, 0.5661, 0.6393], ["B", 0.4114, 0.4772, 0.936], ["N", 0.1964, 0.8954, 0.6284], ["N", 0.478, 0.5381, 0.6275], ["N", 0.0363, 0.4165, 0.7509], ["B", 0.6299, 0.7768, 0.6862], ["N", 0.4802, 0.2582, 0.6729], ["N", 0.8995, 0.0345, 0.8262], ["B", 0.2832, 0.548, 0.6969], ["B", 0.917, 0.0417, 0.9068], ["B", 0.3692, 0.1361, 0.6887], ["O", 0.8245, 0.9208, 0.922], ["B", 0.1087, 0.4203, 0.784], ["B", 0.7953, 0.7492, 0.7205], ["N", 0.3644, 0.2167, 0.9651], ["N", 0.3553, 0.1856, 0.8407], ["B", 0.4302, 0.3322, 0.8305], ["N", 0.8618, 0.7817, 0.7494], ["B", 0.5991, 0.6741, 0.6395], ["B", 0.244, 0.8956, 0.6565], ["O", 0.6262, 0.6748, 0.6682], ["O", 0.7794, 0.6157, 0.6254], ["B", 0.8993, 0.9407, 0.8022]]}, "structure_after_r2scan": {"lattice_angstrom": [[9.228, 5.328, 0.0], [-9.228, 5.328, 0.0], [0.0, 0.0, 46.485]], "sites_fractional": [["Si", 0.998, 0.5092, 0.5877], ["Si", 0.1728, 0.8409, 0.5915], ["Si", 0.0117, 0.0066, 0.5926], ["Si", 0.1565, 0.328, 0.589], ["Si", 0.3286, 0.6682, 0.5886], ["Si", 0.339, 0.1717, 0.5881], ["Si", 0.4915, 0.5058, 0.5898], ["Si", 0.6662, 0.8325, 0.5888], ["Si", 0.5148, 0.0006, 0.5912], ["Si", 0.6562, 0.3343, 0.5887], ["Si", 0.8237, 0.658, 0.5903], ["Si", 0.834, 0.176, 0.5892], ["C", 0.1666, 0.6737, 0.5758], ["C", 0.3409, 0.0025, 0.5766], ["C", 0.1689, 0.1684, 0.5753], ["C", 0.3247, 0.4985, 0.576], ["C", 0.4997, 0.8321, 0.5755], ["C", 0.4967, 0.3408, 0.575], ["C", 0.6647, 0.6666, 0.5757], ["C", 0.8379, 0.0052, 0.5787], ["C", 0.6659, 0.1712, 0.5759], ["C", 0.8273, 0.4979, 0.5754], ["C", 0.9975, 0.8315, 0.5792], ["C", 0.9987, 0.3406, 0.5752], ["Si", 0.1671, 0.6687, 0.5353], ["Si", 0.3353, 0.9998, 0.5359], ["Si", 0.1671, 0.167, 0.5353], ["Si", 0.3316, 0.4989, 0.5354], ["Si", 0.4994, 0.8333, 0.5353], ["Si", 0.499, 0.3349, 0.535], ["Si", 0.6662, 0.6662, 0.5353], ["Si", 0.835, 0.001, 0.5364], ["Si", 0.6659, 0.1673, 0.5354], ["Si", 0.8317, 0.4991, 0.5351], ["Si", 0.9993, 0.833, 0.5367], ["Si", 0.9998, 0.3349, 0.535], ["C", 0.1667, 0.5, 0.5219], ["C", 0.3333, 0.8333, 0.5219], ["C", 0.1667, 1.0, 0.5219], ["C", 0.3333, 0.3333, 0.5219], ["C", 0.5, 0.6667, 0.5219], ["C", 0.5, 0.1667, 0.5219], ["C", 0.6667, 0.5, 0.5219], ["C", 0.8333, 0.8333, 0.5219], ["C", 0.6667, 1.0, 0.5219], ["C", 0.8333, 0.3333, 0.5219], ["C", 0.0, 0.6667, 0.5219], ["C", 0.0, 0.1667, 0.5219], ["Si", 0.1667, 0.5, 0.4812], ["Si", 0.3333, 0.8333, 0.4812], ["Si", 0.1667, 1.0, 0.4812], ["Si", 0.3333, 0.3333, 0.4812], ["Si", 0.5, 0.6667, 0.4812], ["Si", 0.5, 0.1667, 0.4812], ["Si", 0.6667, 0.5, 0.4812], ["Si", 0.8333, 0.8333, 0.4812], ["Si", 0.6667, 1.0, 0.4812], ["Si", 0.8333, 0.3333, 0.4812], ["Si", 0.0, 0.6667, 0.4812], ["Si", 0.0, 0.1667, 0.4812], ["C", 0.1667, 0.6667, 0.4676], ["C", 0.3333, 0.0, 0.4676], ["C", 0.1667, 0.1667, 0.4676], ["C", 0.3333, 0.5, 0.4676], ["C", 0.5, 0.8333, 0.4676], ["C", 0.5, 0.3333, 0.4676], ["C", 0.6667, 0.6667, 0.4676], ["C", 0.8333, 0.0, 0.4676], ["C", 0.6667, 0.1667, 0.4676], ["C", 0.8333, 0.5, 0.4676], ["C", 0.0, 0.8333, 0.4676], ["C", 0.0, 0.3333, 0.4676], ["Si", 0.1667, 0.6667, 0.427], ["Si", 0.3333, 0.0, 0.427], ["Si", 0.1667, 0.1667, 0.427], ["Si", 0.3333, 0.5, 0.427], ["Si", 0.5, 0.8333, 0.427], ["Si", 0.5, 0.3333, 0.427], ["Si", 0.6667, 0.6667, 0.427], ["Si", 0.8333, 0.0, 0.427], ["Si", 0.6667, 0.1667, 0.427], ["Si", 0.8333, 0.5, 0.427], ["Si", 0.0, 0.8333, 0.427], ["Si", 0.0, 0.3333, 0.427], ["C", 1.0, 0.5, 0.4136], ["C", 0.1667, 0.8333, 0.4136], ["C", 0.0, 0.0, 0.4136], ["C", 0.1667, 0.3333, 0.4136], ["C", 0.3333, 0.6667, 0.4136], ["C", 0.3333, 0.1667, 0.4136], ["C", 0.5, 0.5, 0.4136], ["C", 0.6667, 0.8333, 0.4136], ["C", 0.5, 1.0, 0.4136], ["C", 0.6667, 0.3333, 0.4136], ["C", 0.8333, 0.6667, 0.4136], ["C", 0.8333, 0.1667, 0.4136], ["Si", 1.0, 0.5, 0.3729], ["Si", 0.1667, 0.8333, 0.3729], ["Si", 0.0, 0.0, 0.3729], ["Si", 0.1667, 0.3333, 0.3729], ["Si", 0.3333, 0.6667, 0.3729], ["Si", 0.3333, 0.1667, 0.3729], ["Si", 0.5, 0.5, 0.3729], ["Si", 0.6667, 0.8333, 0.3729], ["Si", 0.5, 1.0, 0.3729], ["Si", 0.6667, 0.3333, 0.3729], ["Si", 0.8333, 0.6667, 0.3729], ["Si", 0.8333, 0.1667, 0.3729], ["C", 0.1667, 0.6667, 0.3593], ["C", 0.3333, 0.0, 0.3593], ["C", 0.1667, 0.1667, 0.3593], ["C", 0.3333, 0.5, 0.3593], ["C", 0.5, 0.8333, 0.3593], ["C", 0.5, 0.3333, 0.3593], ["C", 0.6667, 0.6667, 0.3593], ["C", 0.8333, 0.0, 0.3593], ["C", 0.6667, 0.1667, 0.3593], ["C", 0.8333, 0.5, 0.3593], ["C", 0.0, 0.8333, 0.3593], ["C", 0.0, 0.3333, 0.3593], ["H", 0.1667, 0.6667, 0.3363], ["H", 0.3333, 0.0, 0.3363], ["H", 0.1667, 0.1667, 0.3363], ["H", 0.3333, 0.5, 0.3363], ["H", 0.5, 0.8333, 0.3363], ["H", 0.5, 0.3333, 0.3363], ["H", 0.6667, 0.6667, 0.3363], ["H", 0.8333, 0.0, 0.3363], ["H", 0.6667, 0.1667, 0.3363], ["H", 0.8333, 0.5, 0.3363], ["H", 0.0, 0.8333, 0.3363], ["H", 0.0, 0.3333, 0.3363], ["Si", 0.0051, 0.4978, 0.9999], ["Si", 0.1622, 0.8309, 0.0008], ["Si", 0.9956, 0.9858, 0.0007], ["Si", 0.161, 0.3201, 0.0016], ["Si", 0.3334, 0.6667, 0.9998], ["Si", 0.3375, 0.1692, 0.0012], ["Si", 0.4992, 0.5014, 0.9989], ["Si", 0.6724, 0.8344, 0.0001], ["Si", 0.4979, 0.9979, 0.9997], ["Si", 0.6678, 0.3371, 0.9997], ["Si", 0.8318, 0.6569, 0.0002], ["Si", 0.8393, 0.1676, 0.996], ["C", 0.1693, 0.6678, 0.0139], ["C", 0.3329, 0.9983, 0.013], ["C", 0.1655, 0.1563, 0.0146], ["C", 0.3306, 0.4967, 0.0123], ["C", 0.5028, 0.8321, 0.0123], ["C", 0.5023, 0.3358, 0.0149], ["C", 0.6671, 0.665, 0.0126], ["C", 0.836, 0.0021, 0.0128], ["C", 0.6691, 0.166, 0.0104], ["C", 0.8364, 0.4953, 0.0138], ["C", 0.9966, 0.8246, 0.0157], ["C", 0.9986, 0.3285, 0.0134], ["Si", 0.1669, 0.667, 0.0542], ["Si", 0.3328, 0.9997, 0.054], ["Si", 0.1663, 0.164, 0.0546], ["Si", 0.3329, 0.4993, 0.0538], ["Si", 0.5002, 0.8328, 0.0538], ["Si", 0.5005, 0.3342, 0.0546], ["Si", 0.6668, 0.666, 0.0539], ["Si", 0.8343, 0.0014, 0.0538], ["Si", 0.6681, 0.167, 0.053], ["Si", 0.834, 0.4992, 0.0542], ["Si", 0.9993, 0.8317, 0.055], ["Si", 0.9987, 0.3317, 0.054], ["C", 0.1667, 0.5, 0.0676], ["C", 0.3333, 0.8333, 0.0676], ["C", 0.1667, 1.0, 0.0676], ["C", 0.3333, 0.3333, 0.0676], ["C", 0.5, 0.6667, 0.0676], ["C", 0.5, 0.1667, 0.0676], ["C", 0.6667, 0.5, 0.0676], ["C", 0.8333, 0.8333, 0.0676], ["C", 0.6667, 1.0, 0.0676], ["C", 0.8333, 0.3333, 0.0676], ["C", 0.0, 0.6667, 0.0676], ["C", 0.0, 0.1667, 0.0676], ["Si", 0.1667, 0.5, 0.1083], ["Si", 0.3333, 0.8333, 0.1083], ["Si", 0.1667, 1.0, 0.1083], ["Si", 0.3333, 0.3333, 0.1083], ["Si", 0.5, 0.6667, 0.1083], ["Si", 0.5, 0.1667, 0.1083], ["Si", 0.6667, 0.5, 0.1083], ["Si", 0.8333, 0.8333, 0.1083], ["Si", 0.6667, 1.0, 0.1083], ["Si", 0.8333, 0.3333, 0.1083], ["Si", 0.0, 0.6667, 0.1083], ["Si", 0.0, 0.1667, 0.1083], ["C", 0.1667, 0.6667, 0.1219], ["C", 0.3333, 0.0, 0.1219], ["C", 0.1667, 0.1667, 0.1219], ["C", 0.3333, 0.5, 0.1219], ["C", 0.5, 0.8333, 0.1219], ["C", 0.5, 0.3333, 0.1219], ["C", 0.6667, 0.6667, 0.1219], ["C", 0.8333, 0.0, 0.1219], ["C", 0.6667, 0.1667, 0.1219], ["C", 0.8333, 0.5, 0.1219], ["C", 0.0, 0.8333, 0.1219], ["C", 0.0, 0.3333, 0.1219], ["Si", 0.1667, 0.6667, 0.1625], ["Si", 0.3333, 0.0, 0.1625], ["Si", 0.1667, 0.1667, 0.1625], ["Si", 0.3333, 0.5, 0.1625], ["Si", 0.5, 0.8333, 0.1625], ["Si", 0.5, 0.3333, 0.1625], ["Si", 0.6667, 0.6667, 0.1625], ["Si", 0.8333, 0.0, 0.1625], ["Si", 0.6667, 0.1667, 0.1625], ["Si", 0.8333, 0.5, 0.1625], ["Si", 0.0, 0.8333, 0.1625], ["Si", 0.0, 0.3333, 0.1625], ["C", 1.0, 0.5, 0.1759], ["C", 0.1667, 0.8333, 0.1759], ["C", 0.0, 0.0, 0.1759], ["C", 0.1667, 0.3333, 0.1759], ["C", 0.3333, 0.6667, 0.1759], ["C", 0.3333, 0.1667, 0.1759], ["C", 0.5, 0.5, 0.1759], ["C", 0.6667, 0.8333, 0.1759], ["C", 0.5, 1.0, 0.1759], ["C", 0.6667, 0.3333, 0.1759], ["C", 0.8333, 0.6667, 0.1759], ["C", 0.8333, 0.1667, 0.1759], ["Si", 1.0, 0.5, 0.2167], ["Si", 0.1667, 0.8333, 0.2167], ["Si", 0.0, 0.0, 0.2167], ["Si", 0.1667, 0.3333, 0.2167], ["Si", 0.3333, 0.6667, 0.2167], ["Si", 0.3333, 0.1667, 0.2167], ["Si", 0.5, 0.5, 0.2167], ["Si", 0.6667, 0.8333, 0.2167], ["Si", 0.5, 1.0, 0.2167], ["Si", 0.6667, 0.3333, 0.2167], ["Si", 0.8333, 0.6667, 0.2167], ["Si", 0.8333, 0.1667, 0.2167], ["C", 0.1667, 0.6667, 0.2302], ["C", 0.3333, 0.0, 0.2302], ["C", 0.1667, 0.1667, 0.2302], ["C", 0.3333, 0.5, 0.2302], ["C", 0.5, 0.8333, 0.2302], ["C", 0.5, 0.3333, 0.2302], ["C", 0.6667, 0.6667, 0.2302], ["C", 0.8333, 0.0, 0.2302], ["C", 0.6667, 0.1667, 0.2302], ["C", 0.8333, 0.5, 0.2302], ["C", 0.0, 0.8333, 0.2302], ["C", 0.0, 0.3333, 0.2302], ["H", 0.1667, 0.6667, 0.2532], ["H", 0.3333, 0.0, 0.2532], ["H", 0.1667, 0.1667, 0.2532], ["H", 0.3333, 0.5, 0.2532], ["H", 0.5, 0.8333, 0.2532], ["H", 0.5, 0.3333, 0.2532], ["H", 0.6667, 0.6667, 0.2532], ["H", 0.8333, 0.0, 0.2532], ["H", 0.6667, 0.1667, 0.2532], ["H", 0.8333, 0.5, 0.2532], ["H", 0.0, 0.8333, 0.2532], ["H", 0.0, 0.3333, 0.2532], ["N", 0.4633, 0.6006, 0.7484], ["N", 0.2189, 0.2608, 0.8751], ["B", 0.8207, 0.8936, 0.9507], ["N", 0.349, 0.1672, 0.6251], ["B", 0.0792, 0.1662, 0.6421], ["B", 0.5105, 0.3513, 0.9605], ["B", 0.7995, 0.683, 0.7755], ["B", 0.675, 0.4555, 0.7414], ["N", 0.782, 0.3676, 0.8342], ["O", 0.1241, 0.8275, 0.9659], ["O", 0.2955, 0.4364, 0.7109], ["B", 0.1825, 0.5714, 0.8519], ["N", 0.863, 0.2608, 0.902], ["N", 0.365, 0.7045, 0.7851], ["O", 0.635, 0.0911, 0.8219], ["B", 0.9543, 0.184, 0.823], ["N", 0.5949, 0.8713, 0.6735], ["B", 0.8825, 0.7201, 0.8297], ["N", 0.5948, 0.8702, 0.7561], ["B", 0.2849, 0.1909, 0.863], ["B", 0.1839, 0.2557, 0.9061], ["B", 0.6981, 0.2201, 0.827], ["N", 0.6502, 0.8074, 0.6256], ["O", 0.9772, 0.6137, 0.67], ["B", 0.167, 0.5788, 0.9582], ["N", 0.0363, 0.168, 0.6711], ["N", 0.9364, 0.2643, 0.8479], ["N", 0.2062, 0.6099, 0.7126], ["B", 0.4462, 0.2502, 0.7374], ["O", 0.4769, 0.9877, 0.9652], ["N", 0.2369, 0.7045, 0.8345], ["O", 0.1078, 0.9799, 0.7392], ["N", 0.5726, 0.3782, 0.8152], ["N", 0.0441, 0.1592, 0.9196], ["B", 0.7601, 0.1758, 0.6988], ["N", 0.9099, 0.2635, 0.7071], ["B", 0.7861, 0.5075, 0.948], ["B", 0.8517, 0.6, 0.6811], ["B", 0.587, 0.3714, 0.7851], ["N", 0.6085, 0.3695, 0.7189], ["N", 0.4401, 0.966, 0.7756], ["O", 0.2534, 0.0124, 0.6693], ["N", 0.8438, 0.7668, 0.8024], ["B", 0.9246, 0.267, 0.7385], ["B", 0.5778, 0.7449, 0.741], ["B", 0.4122, 0.7156, 0.936], ["B", 0.0872, 0.6748, 0.8399], ["N", 0.8399, 0.1331, 0.7539], ["B", 0.2251, 0.7511, 0.7013], ["B", 0.6036, 0.3656, 0.6875], ["N", 0.0105, 0.2493, 0.7954], ["B", 0.4814, 0.2494, 0.6407], ["B", 0.2804, 0.393, 0.8563], ["B", 0.2655, 0.2613, 0.9532], ["N", 0.2679, 0.7819, 0.671], ["B", 0.9225, 0.3973, 0.8457], ["N", 0.6564, 0.3777, 0.9638], ["B", 0.9897, 0.5248, 0.6502], ["N", 0.702, 0.512, 0.7689], ["N", 0.3038, 0.3376, 0.9255], ["N", 0.4365, 0.6127, 0.9214], ["B", 0.3843, 0.4557, 0.7342], ["B", 0.9886, 0.224, 0.6893], ["B", 0.7922, 0.1745, 0.9302], ["O", 0.1173, 0.5226, 0.7996], ["B", 0.2968, 0.6838, 0.6548], ["O", 0.6895, 0.8469, 0.9645], ["N", 0.9536, 0.9188, 0.965], ["N", 0.3188, 0.6529, 0.6254], ["N", 0.6571, 0.0555, 0.7166], ["B", 0.94, 0.1295, 0.7751], ["O", 0.8485, 0.8222, 0.8569], ["B", 0.7276, 0.6773, 0.8615], ["B", 0.4768, 0.0994, 0.7745], ["B", 0.2444, 0.6532, 0.8054], ["N", 0.8785, 0.0522, 0.8781], ["N", 0.609, 0.6485, 0.8781], ["O", 0.3737, 0.406, 0.8348], ["N", 0.9537, 0.0008, 0.7753], ["N", 0.1076, 0.2954, 0.6253], ["B", 0.1159, 0.513, 0.7325], ["B", 0.7053, 0.1345, 0.6413], ["O", 0.3844, 0.3366, 0.7425], ["O", 0.2541, 0.4408, 0.7756], ["O", 0.9944, 0.5516, 0.6217], ["N", 0.3249, 0.5786, 0.6687], ["B", 0.9859, 0.3077, 0.6376], ["B", 0.7069, 0.4504, 0.8326], ["B", 0.528, 0.6446, 0.8981], ["B", 0.7094, 0.4755, 0.6399], ["B", 0.6035, 0.8906, 0.6417], ["O", 0.472, 0.8508, 0.9247], ["B", 0.3623, 0.582, 0.7713], ["N", 0.6869, 0.1376, 0.6717], ["N", 0.5836, 0.0044, 0.6268], ["N", 0.874, 0.177, 0.9564], ["B", 0.8498, 0.3824, 0.9082], ["N", 0.6229, 0.3393, 0.6257], ["O", 0.6475, 0.0945, 0.9278], ["B", 0.2101, 0.0351, 0.6348], ["O", 0.0054, 0.4111, 0.658], ["N", 0.841, 0.2138, 0.626], ["B", 0.5324, 0.9777, 0.9397], ["N", 0.1433, 0.2673, 0.9662], ["O", 0.0277, 0.7533, 0.8313], ["B", 0.9779, 0.9169, 0.7538], ["N", 0.7195, 0.4762, 0.6708], ["N", 0.0311, 0.5348, 0.8557], ["B", 0.0199, 0.2054, 0.9481], ["O", 0.8637, 0.6988, 0.7007], ["O", 0.2459, 0.4971, 0.8619], ["B", 0.4686, 0.8513, 0.774], ["N", 0.6744, 0.7605, 0.7157], ["N", 0.3149, 0.6638, 0.9614], ["N", 0.7661, 0.5904, 0.8452], ["B", 0.6174, 0.9993, 0.6878], ["B", 0.6974, 0.0154, 0.7432], ["B", 0.9835, 0.7988, 0.9607], ["N", 0.8554, 0.651, 0.9624], ["O", 0.2015, 0.839, 0.7186], ["N", 0.494, 0.4829, 0.9609], ["N", 0.8226, 0.473, 0.9212], ["B", 0.2199, 0.9748, 0.7259], ["N", 0.0312, 0.4993, 0.9639], ["B", 0.8685, 0.9637, 0.8538], ["N", 0.073, 0.0392, 0.6289], ["N", 0.354, 0.1114, 0.7179], ["N", 0.5054, 0.2381, 0.7677], ["B", 0.8934, 0.1961, 0.8754], ["B", 0.3695, 0.5614, 0.6395], ["B", 0.4103, 0.478, 0.9357], ["N", 0.1974, 0.8864, 0.6277], ["N", 0.4814, 0.5344, 0.6273], ["N", 0.0357, 0.4033, 0.7505], ["B", 0.6334, 0.7691, 0.6861], ["N", 0.4796, 0.2508, 0.6724], ["N", 0.902, 0.0228, 0.8257], ["B", 0.2812, 0.5392, 0.6969], ["B", 0.917, 0.0342, 0.9065], ["B", 0.3665, 0.1283, 0.6876], ["O", 0.8232, 0.9131, 0.9217], ["B", 0.1076, 0.4051, 0.7832], ["B", 0.7936, 0.736, 0.7209], ["N", 0.363, 0.2173, 0.9648], ["N", 0.3731, 0.1777, 0.8456], ["B", 0.4344, 0.3145, 0.8313], ["N", 0.8597, 0.766, 0.7497], ["B", 0.607, 0.6683, 0.6392], ["B", 0.2406, 0.8831, 0.6559], ["O", 0.6344, 0.6706, 0.6678], ["O", 0.7776, 0.6104, 0.6252], ["B", 0.8979, 0.9263, 0.8018]]}, "definitions": "The barrier for holes is the channel's valence edge less the insulator's, and that for electrons is the insulator's conduction edge less the channel's. By our own rule, the glass's valence edge passes over one filled level for every 20 anions, which in oxides usually puts it 0.2 to 0.7 eV under the highest, and with nitrogen can put it further. Its conduction edge passes over up to as many empty levels that are spread over fewer than ten atoms.", "run_times": ["r²SCAN and HSE06 on the channel's crystal (8 atoms): 8 s on 16 vCPUs (Intel Xeon).", "melt, quench and vibrations of the glass with PET-MAD, 6 runs (150 atoms): 3,141 to 7,347 s each on 4 vCPUs (AMD EPYC).", "r²SCAN relaxation of the glass in the DFT code, 6 runs (150 atoms): 185 to 853 s each on 16 vCPUs (AMD EPYC, Intel Xeon).", "levels of the glass in the DFT code, once with HSE06 and twice with dielectric-dependent PBE0, 6 runs (150 atoms): 237 to 1,122 s each on 16 vCPUs (AMD EPYC, Intel Xeon).", "melt and quench of the insulator on the channel with PET-MAD, 10 runs (320 atoms): 1,036 to 2,466 s each on 16 vCPUs (AMD EPYC).", "r²SCAN relaxation of the stack in the DFT code, 10 runs (416 atoms): 170 to 564 s each on 16 vCPUs (AMD EPYC, Intel Xeon)."]}